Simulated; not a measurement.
{"formula": "Fr2GeP2", "space_group": "Ibam", "property": "electric field gradients and quadrupole couplings", "method": {"name": "r²SCAN+rVV10", "program": "dft", "known_error": "In our tests on 74 crystals, 83 quadrupole couplings of various elements lay typically 10% from the measured ones, and within 25% four times in five, though small ones can be far off."}, "notes": ["The gradients are for atoms at rest. Vzz is the tensor's principal value of largest size. A coupling is the size of eQVzz/h, for the isotope's tabulated quadrupole moment Q (Stone, IAEA, INDC(NDS)-0833, 2021).", "We haven't compared a gradient at Fr with measurement, so the known error doesn't cover it.", "The values leave out spin–orbit coupling.", "The remaining notes are on the crystal's structure and ground state.", "Nearly all the compounds of Fr from which the hull is built are copies of like elements' compounds, so a missing competing phase is likelier than usual.", "The gap in r²SCAN+rVV10 is typically 20 to 30% too narrow, by our tests."], "caution": "Some of these results are doubtful; see the notes after them.", "values": {"sites": {"Fr": {"Vzz_1e21_V_per_m2": -15.2, "asymmetry": 0.82}, "Ge": {"Vzz_1e21_V_per_m2": -1.74, "asymmetry": 0.29, "Vzz_axis": "along c", "isotope": "73Ge", "quadrupole_coupling_size_MHz": 8.26, "highest_NQR_line_MHz": 1.37}, "P": {"Vzz_1e21_V_per_m2": -8.63, "asymmetry": 0.89}}}, "structure": {"cell": {"a": 7.554, "b": 14.504, "c": 6.4}, "sites": [["Fr", "8j", 0.1659, 0.3503, 0], ["Ge", "4a", 0, 0, 0.25], ["P", "8j", 0.1566, 0.0879, 0]], "relaxed_in": "r²SCAN+rVV10", "starting_structure": "a guess, made by putting other elements into another crystal's structure, with its cell estimated from like compounds, by learned potentials and a fit to DFT's volumes"}, "ground_state": {"method": "r²SCAN+rVV10", "program": "dft", "energy_above_hull_meV_per_atom": 0, "magnetic_order": "none"}, "notes_on_the_results": {"notes": ["By Löwdin's projections, Ge's p orbital along the axis of Vzz holds 0.79 electrons, and the two across it 0.86 each on average. These counts move charge from anions to cations, so they compare only between sites with like neighbours, and to about 0.03 electron. In our tests an imbalance of under 0.2 electron followed the gradient poorly.", "Where the asymmetry is near 1, Vzz's sign and axis say little."]}, "run_times": {"this_property": ["r²SCAN+rVV10 single point with electric field gradients (10 atoms, 120 k-points): 74 s on 4 vCPUs (Intel Xeon).", "r²SCAN+rVV10 single point (10 atoms, 120 k-points): 81 s on 4 vCPUs (Intel Xeon).", "Together these used 10 vCPU-minutes."]}}